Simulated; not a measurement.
{"formula": "Cs2TlMg2F7", "space_group": "I4/mmm", "property": "band gap", "method": {"name": "HSE06, without phonons or spin–orbit coupling, but for the values that name the coupling", "program": "dft", "known_error": "In our tests on ten halides of Tl or Pb, HSE06 without spin–orbit coupling missed the measured gap by 0.3 eV on average, either way."}, "notes": ["The change that spin–orbit coupling makes to the gap is from HSE06 made self-consistent with it.", "In our tests on five halides of Tl or Pb, HSE06's gap with the coupling was 0.4 to 1.0 eV narrower than the measured one.", "Coordinates of k are in the reciprocal axes of the conventional cell."], "values": {"band_gap_eV": 6.02, "gap_type": "indirect", "valence_top_at": "zone-boundary point k = (0.5, 0, 0.5)", "conduction_bottom_at": "zone-boundary point k = (0, 0, 1)", "least_direct_gap_eV": 6.05, "least_direct_gap_at": "zone-boundary point k = (0.5, 0, 0.5)", "band_gap_with_spin_orbit_eV": 5.75, "gap_type_with_spin_orbit": "direct, or nearly so", "least_direct_gap_with_spin_orbit_eV": 5.75}, "structure": {"cell": {"a": 4.135, "c": 22.938}, "sites": [["Cs", "4e", 0, 0, 0.1859], ["Tl", "2a", 0, 0, 0], ["Mg", "4e", 0, 0, 0.4125], ["F", "2b", 0, 0, 0.5], ["F", "4e", 0, 0, 0.3261], ["F", "8g", 0, 0.5, 0.0886]], "relaxed_in": "r²SCAN", "starting_structure": "a calculated one from the Alexandria database"}, "ground_state": {"method": "r²SCAN", "program": "dft", "energy_above_hull_meV_per_atom": 13, "band_gap_eV": 5.39, "band_gap_with_spin_orbit_eV": 5.06, "magnetic_order": "none"}, "run_times": {"this_property": ["HSE06 single point with band energies, 2 runs (12 atoms, 25 k-points): 8 s (bands at 2 k-points) and 14 s (bands at 4 k-points) on 16 vCPUs (Intel Xeon).", "HSE06+SOC single point with band energies (12 atoms, 25 k-points, bands at 2 k-points): 82 s on 16 vCPUs (Intel Xeon).", "Together these used 28 vCPU-minutes."]}}